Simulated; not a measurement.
{"formula": "Nb3Cl7", "space_group": "Cmce", "property": "effective masses", "method": {"name": "r²SCAN without spin–orbit coupling or phonons, as the bare bands' conductivity masses, averaged over each edge's carriers at 300 K", "program": "The DFT code and BoltzTraP2 26.3.1"}, "notes": ["A carrier's mass is the harmonic mean over directions.", "The distance to the next band is the least at one k-point, among the states within 0.1 eV of the edge.", "A density-of-states mass gives the effective density of states at 300 K, and can lie under the conductivity mass where a band isn't parabolic.", "Coordinates of k are in the reciprocal axes of the conventional cell."], "caution": "Some of these results are doubtful; see the notes after them.", "values": {"electron_mass_mₑ": 17, "electron_masses_by_direction_mₑ": {"along c": 14, "along b": 14, "along a": 36}, "electron_density_of_states_mass_mₑ": 16, "effective_density_of_conduction_states_at_300_K_per_cm3": 1.6e+21, "conduction_bottom_at": "near k = (0.17, 0.3, 0)", "distance_to_the_next_conduction_band_eV": 0.0, "hole_mass_mₑ": 15, "hole_masses_by_direction_mₑ": {"along b": 13, "along a": 14, "along c": 20}, "hole_density_of_states_mass_mₑ": 13, "effective_density_of_valence_states_at_300_K_per_cm3": 1.2e+21, "valence_top_at": "Γ", "distance_to_the_next_valence_band_eV": 0.0}, "structure": {"cell": {"a": 13.593, "b": 12.581, "c": 11.112}, "sites": [["Nb", "8f", 0, 0.1346, 0.0962], ["Nb", "16g", 0.1087, 0.0619, 0.8881], ["Cl", "8d", 0.2519, 0, 0], ["Cl", "8e", 0.25, 0.3578, 0.25], ["Cl", "8f", 0, 0.1479, 0.7338], ["Cl", "16g", 0.1239, 0.0919, 0.2469], ["Cl", "16g", 0.1246, 0.2362, 0.9877]], "relaxed_in": "r²SCAN", "starting_structure": "a measured one from the Crystallography Open Database"}, "ground_state": {"method": "r²SCAN", "program": "dft", "energy_above_hull_meV_per_atom": 0, "magnetic_order": "none"}, "notes_on_the_results": {"notes": ["HSE06 puts the conduction bottom at zone-boundary point k = (1, 0, 0), so the electrons' masses may differ from these.", "HSE06 puts the valence top at zone-boundary point k = (1, 0, 0), so the holes' masses may differ from these.", "The remaining notes are on the crystal's structure and ground state.", "At its size, the gap in r²SCAN is typically 20 to 40% too narrow, by our tests, and can be under half the real one."], "on_the_method": {"known_error": "We have no test on bands as narrow as its electrons' and holes', whose masses depend strongly on the functional, and whose real carriers often hop as small polarons."}}, "run_times": {"this_property": ["r²SCAN single point with band energies, 5 runs (40 atoms, 16 k-points): from 17 s (bands at 18 k-points) to 2.2 min (bands at 320 k-points) on 16 vCPUs (AMD EPYC), summing to 6.2 min.", "r²SCAN single point with band energies (40 atoms, 16 k-points, bands at 1 k-point): 20 s on 4 vCPUs (AMD EPYC).", "BoltzTraP2, band interpolation and Boltzmann transport (40 atoms, 18 bands, 131 irreducible k-points): 5 s on 4 vCPUs (AMD EPYC).", "Together these used 1.7 vCPU-hours."]}}